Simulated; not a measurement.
{"formula": "LuCoC2", "space_group": "Amm2", "property": "the elastic constants, and the bulk, shear and Young's moduli, in a hybrid", "method": {"name": "small strains in a hybrid, starting from the crystal as relaxed in B3LYP", "program": "dft", "run_in": "B3LYP", "as_run": ["The DFT code strained the relaxed crystal in B3LYP. Its stresses are corrected for a coarse k-mesh by runs of r²SCAN. r²SCAN has next to no gap there, so a second coarse mesh checks that correction. With unscreened exchange a metal's shear constants may be further off."], "by_quantity": ["bulk modulus: B3LYP, Hill's mean"], "in_general": "The crystal is strained slightly along each independent direction, in the hybrid that relaxed it and its own magnetic order. Each cell's atoms are relaxed on a coarse k-mesh, and r²SCAN's change of stress on a fine one corrects for that, except in a magnetic or correlated insulator, or where a strain nearly closes r²SCAN's gap. The moduli are Hill's means at 0 K. The DFT code relaxes the crystal and each strained cell's atoms, and gives the stresses. Our own scripts combine them and fit the constants.", "caveats": ["Those differ slightly, which adds to the error of any difference between the runs, and can by itself fail a check."]}, "caution": "Some of these results are doubtful; see the notes after them.", "structure": {"cell": {"a": 3.471, "b": 4.448, "c": 6.055}, "sites": [["Lu", "2a", 0, 0, 0], ["Co", "2b", 0.5, 0, 0.3808], ["C", "4e", 0.5, 0.1527, 0.6836]], "relaxed_in": "B3LYP", "starting_structure": "a calculated one from the Materials Project"}, "values": {"bulk_modulus_in_GPa": 172, "shear_modulus_in_GPa": 95, "Young's_modulus_in_GPa": 240}, "notes_on_the_results": {"notes": ["The DFT code strained the relaxed crystal in B3LYP. Its stresses are corrected for a coarse k-mesh by runs of r²SCAN. r²SCAN has next to no gap there, so a second coarse mesh checks that correction. With unscreened exchange a metal's shear constants may be further off.", "Elastic constants in GPa (atoms relaxed under strains of about 2%, x along a and y in the plane of a and b): C₁₁ = 242, C₁₂ = 75.2, C₁₃ = 70.3, C₂₂ = 400, C₂₃ = 185, C₃₃ = 327, C₄₄ = 142, C₅₅ = 61.8, C₆₆ = 80.9.", "A polycrystal, by Hill's mean: bulk modulus 172 GPa, shear modulus 94.5 GPa, Young's modulus 240 GPa, Poisson's ratio 0.27.", "With 756 k-points on the coarse mesh in place of 512, the bulk and shear moduli are 173 and 94.6 GPa, and single strains' stiffnesses move by up to 1%.", "Held at B3LYP's lattice and not its own, and with its atoms relaxed, r²SCAN gives a bulk modulus of 161 GPa and a shear modulus of 97.3 GPa."], "on_the_method": {"caveats": ["With 756 k-points on the coarse mesh in place of 512, the bulk and shear moduli are 173 and 94.6 GPa, and single strains' stiffnesses move by up to 1%."]}}, "run_times": {"this_calculation": ["r²SCAN relaxation in a fixed cell for the elastic constants, 7 runs (4 atoms, 8,400 k-points): from 76 s (5 steps) to 6.7 min (6 steps) on 16 vCPUs, summing to 31 min.", "B3LYP relaxation in a fixed cell for the elastic constants, 6 runs (4 atoms, 512 k-points): from 3.0 min (6 steps) to 5.5 min (7 steps) on 16 vCPUs, summing to 25 min.", "r²SCAN single point for the elastic constants, 12 runs (4 atoms): from 10 s (512 k-points) to 44 s (756 k-points) on 4 vCPUs, summing to 5.2 min.", "r²SCAN single point for the elastic constants, 6 runs (4 atoms, 8,400 k-points): 31 to 51 s each on 16 vCPUs, summing to 4.0 min.", "B3LYP single point for the elastic constants, 6 runs (4 atoms, 756 k-points): 75 s to 2.4 min each on 16 vCPUs, summing to 11 min.", "Together these used 19 vCPU-hours."]}}